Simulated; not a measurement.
{"formula": "BaNb2O4", "space_group": "Pbcm", "property": "point defect", "of": {"defect": "Nb vacancy", "site": ["Nb", "4d", 0.1533, 0.748, 0.25]}, "method": {"name": "HSE06 supercell at one k-point, with the atoms held where r²SCAN left them after a search in PBEsol, and corrected for its size", "program": "VASP 6.6.1, with our DFT code for the band gap and the permittivities, and pydefect 0.10.1 for the correction"}, "notes": ["Each charge's spin was chosen at a k-point that splits degenerate levels, and in PBEsol unless another came close there, so a higher one may be the true one."], "caution": "Some of these results are doubtful; see the notes after them.", "structure": {"cell": {"a": 5.12, "b": 13.248, "c": 5.907}, "sites": [["Ba", "4d", 0.2085, 0.0038, 0.25], ["Nb", "4c", 0.3481, 0.25, 0], ["Nb", "4d", 0.1533, 0.748, 0.25], ["O", "4d", 0.4815, 0.6519, 0.25], ["O", "4d", 0.4882, 0.8451, 0.25], ["O", "8e", 0.0127, 0.1513, 0.5045]], "relaxed_in": "r²SCAN", "starting_structure": "a guess, made by putting other elements into another crystal's structure, and relaxing or resizing it with learned potentials"}, "values": {"host_band_gap_eV": 1.46, "stable_charges": null, "transition_levels": [{"charges": "+1/0", "above_valence_band_eV": null, "below_conduction_band_eV": null}, {"charges": "0/-1", "above_valence_band_eV": null, "below_conduction_band_eV": null}, {"charges": "-1/-3", "above_valence_band_eV": null, "below_conduction_band_eV": null}]}, "ground_state": {"method": "r²SCAN", "program": "our DFT code", "energy_above_hull_meV_per_atom": 44, "magnetic_order": "none"}, "notes_on_the_results": {"notes": ["Charges from +3 to −3 were calculated, in a supercell of 112 atoms whose images lie 11.8 Å apart. There, at one mean-value k-point, away from Γ, VASP relaxed 21 defect structures with PBEsol, and then, with r²SCAN, the best at each charge that the defect held. A relaxation stops, often at its first step in the second functional, once it is predicted to gain under 4 meV more in the first or 8 meV in the second, and that gain is counted. One that runs out of steps may have up to 50 meV left. The size correction (after Kumagai and Oba) uses a static permittivity of 10.6 to 15.6 by axis. Of two sites it is on the one that is lowest at a charge of +1, by 0.13 eV in PBEsol. Its other charges were started only there, and on another site its levels may differ.", "VASP then ran HSE06 on four of the defect's structures and on the perfect cell, with the atoms held. Those are the states that were stable in r²SCAN or might become so, and the hybrid hasn't tested any other charge. The valence-band top is the perfect cell's highest level, moved by r²SCAN's step from its k-point to the true top, and the gap of 1.5 eV is HSE06's by our DFT code.", "As the Fermi level rises through the gap, the defect's charge seems to go from +1 to 0, then −1, then −3. (+1/0) isn't settled, and came out 0.12 eV above the valence-band top and 1.34 eV below the conduction-band bottom. (0/−1) isn't settled, and came out 0.43 eV above the valence-band top and 1.03 eV below the conduction-band bottom. (−1/−3) isn't settled: at a charge of −2, the search for a trapped hole found only one that has at most a quarter of its orbital on any one atom, and whose depth this method can't give. Such a carrier can still be a small polaron that one atom shares with its neighbours. By r²SCAN or r²SCAN+rVV10, with the self-interaction taken out, most that we examined had over two thirds of their orbital on seven atoms. Whatever that state's energy, the charges −1 and −3 cross 1.39 eV above the valence-band top and 0.07 eV below the conduction-band bottom. The charge of −1 may not be stable at all, since the state at a charge of −2 may lie lower.", "Counting from the valence-band top, the study from r²SCAN's energies, in the same gap, has (0/−1) at 0.31 eV; (−1/−3) unsettled at 1.21 eV. Not all of that study's levels are settled.", "At a charge of +1, its 6 nearest O (at first 2.11 to 2.15 Å away) move by 0.1 to 0.3 Å outwards. At a charge of 0, with one unpaired electron and 67% of the atoms' spin on three Nb, its 6 nearest O (at first 2.11 to 2.15 Å away) move by up to 0.3 Å outwards. At a charge of −1, with two unpaired electrons and 87% of the atoms' spin on six Nb, its 6 nearest O (at first 2.11 to 2.15 Å away) move by up to 0.3 Å outwards. At a charge of −3, its 6 nearest O (at first 2.11 to 2.15 Å away) move by up to 0.3 Å outwards.", "The study in r²SCAN has these doubts, which the hybrid hasn't tested. Two or more of the vacancy's holes can bond the anions around it in many ways, and the search began from few of those. In our tests on cations' vacancies a wider one lowered some states by over 1 eV, and changed the stable charges of 25 of 38, mostly by adding a positive one low in the gap. So at the charges that hold that many holes the energy may be too high, and a stable charge or a level may be missing or wrong. A separate search, for the crystal's doping limits, found this defect lower, with a formation energy at the valence-band top of 4.45 eV at a charge of −2, though perhaps on another site. So a stable charge or a level may be missing or wrong here.", "The remaining notes are on the crystal's structure and ground state.", "At its size, the gap in r²SCAN is typically 20 to 40% too narrow, by our tests, and can be under half the real one."], "on_the_method": {"known_error": "This sort of defect wasn't checked systematically, but donors' levels deeper than 0.1 eV were 0.3 eV from measured ones on average, and anion vacancies' 0.5 eV."}}, "run_times": {"this_property": ["Our DFT code, r²SCAN single point (28 atoms, 24 k-points): 14 s on 4 vCPUs (Intel Xeon).", "Our DFT code, HSE06 single point with band energies (28 atoms, 36 k-points, bands at 1 k-point): 2.5 min on 32 vCPUs (Intel Xeon).", "Our DFT code, HSE06 single point (28 atoms, 36 k-points): 2.1 min on 32 vCPUs (Intel Xeon).", "Our DFT code, r²SCAN single point with band energies (28 atoms, 64 k-points, bands at 4 k-points): 37 s on 4 vCPUs (Intel Xeon).", "Our DFT code, r²SCAN DFPT Γ-point phonons, permittivity and Born charges with their ground state (28 atoms, 60 k-points, further k-points of its own for the field's response): 2.8 min on 16 vCPUs (AMD EPYC).", "pydefect, finite-size charge corrections, 55 runs: 2 to 7 s each on 4 vCPUs (AMD EPYC), summing to 3.3 min.", "Its runs, timed or not, include those on the perfect crystal, and the semilocal search for the defect's structures."]}}